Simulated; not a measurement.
{"formula": "EuBi2S4", "space_group": "Pnma", "property": "band gap", "method": {"name": "HSE06, without phonons or spin–orbit coupling", "program": "our DFT code", "known_error": "In our tests on three rock-salt chalcogenides of divalent europium, HSE06's gap was 1 to 1.5 eV narrower than the measured one, and we have no test on its other compounds."}, "notes": ["The least direct gap is taken within one spin.", "With divalent europium this gap depends on the code: VASP's is usually about 0.3 eV narrower than our DFT code's.", "Spin–orbit coupling, which is left out, may narrow or close this gap.", "In our tests on 266 insulators with bismuth, it took 0.45 eV off the gap in the median, and up to 1.7.", "HSE06's band edges were sought on its k-mesh, at points where the ground state's bands lie at or near their edges, and where its own levels pointed to a narrower gap. So a place that symmetry doesn't fix is usually taken from those bands, and is only rough.", "HSE06 with spin–orbit coupling isn't set up here for magnets.", "Coordinates of k are in the reciprocal axes of the conventional cell.", "The remaining notes are on the crystal's structure and ground state.", "r²SCAN can make the volume of a compound of divalent Eu 5% too small.", "r²SCAN puts europium's filled 4f states too high, so the real gap may be much wider than r²SCAN's.", "r²SCAN can choose the wrong magnetic order, or give one to a crystal that really has none."], "caution": "The crystal's structure or ground state is in some doubt; see the notes after the results.", "structure": {"cell": {"a": 11.653, "b": 4.082, "c": 14.579}, "sites": [["Eu", "4c", 0.2319, 0.25, 0.1533], ["Bi", "4c", 0.3878, 0.25, 0.405], ["Bi", "4c", 0.4356, 0.25, 0.8916], ["S", "4c", 0.1755, 0.25, 0.514], ["S", "4c", 0.2409, 0.25, 0.8005], ["S", "4c", 0.4448, 0.25, 0.59], ["S", "4c", 0.4847, 0.25, 0.2118]], "relaxed_in": "r²SCAN", "starting_structure": "a calculated one from the Materials Project"}, "values": {"band_gap_eV": 1.18, "gap_type": "indirect", "valence_top_at": "near k = (0.02, 0.2, 0.06)", "conduction_bottom_at": "near k = (0.4, 0, 0)", "least_direct_gap_eV": 1.26, "least_direct_gap_at": "near k = (0.4, 0, 0)", "band_gap_with_spin_orbit_eV": null}, "ground_state": {"method": "r²SCAN", "program": "our DFT code", "energy_above_hull_meV_per_atom": 20, "band_gap_eV": 0.07, "band_gap_with_spin_orbit_eV": 0.0, "magnetic_order": "ferromagnetic", "kind_of_order_is_decided_in_this_method": false}, "notes_on_the_results": {"notes": ["Both edges belong to the majority spin.", "The remaining notes are on the crystal's structure and ground state.", "Learned potentials relaxed some other structures of this formula and put them higher, and DFT didn't calculate them, so one may still be lower.", "The magnetic order is undecided, since the lowest states are too close to rank with confidence."]}, "run_times": {"this_property": ["Our DFT code, HSE06 single point with band energies (28 atoms, 12 k-points, bands at 7 k-points, spin-polarised): 83 s on 32 vCPUs (AMD EPYC)."]}}